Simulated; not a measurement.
{"film": "amorphous InGaZnO₄ of low density (4.75 g/cm³)", "defect": "an oxygen vacancy", "method": "Plane-wave PAW DFT in VASP 6.6.1, with the potentials In_d, Ga_d_GW, Zn, O and H, at 450 eV, in a periodic amorphous cell of about 72 metal atoms, made self-consistent at the one k-point (¼, ¼, ¼). Each run begins with a rough one in PBEsol, which in a charged cell gives a BRMIX warning, as it starts from neutral atoms. Every run is a single point at a structure that r²SCAN relaxed in our DFT code, in a cell that a learned potential had quenched. A defect's structure is a minimum from a search about one site. It needn't be the lowest there, nor its charge the stable one. The cell has one defect for about 100 O, and a uniform background cancels any charge. Its O are matched to the perfect film's by the least movement, which also names any vacant site, and a distance from the defect is from the nearest of that site and its H. r²SCAN and LAK are meta-GGAs, and HSE06 is a screened hybrid. A quadrupole coupling, as NMR sees it, is C_Q = eQV_zz/h, where V_zz is the largest principal value in size of the electric field gradient at the nucleus, with the atoms at rest and no spin. η is that tensor's asymmetry, from 0 to 1, and near 1 the sign of C_Q means little. Q is 2.85783 for ²H, −25.58 for ¹⁷O, 772 for ¹¹⁵In, 107 for ⁷¹Ga and 122 for ⁶⁷Zn, in mb (Pyykkö, Mol. Phys. 116, 1328, 2018), the last good to 8%. The cores are frozen, so their polarisation is left out. The atoms described are any H, any hydroxyl's O, the nearest metal to any H on metal and, where electrons are trapped, the nearby metal or pair of metals whose spheres gain most s electrons in r²SCAN. Beside an H, those must also match the metals that hold the electrons in our DFT code. If that leaves no O or no metal, the most changed one is added, which is that within 4 Å whose 1s level the defect moves most, up or down. In, Ga and Zn count as bonded to O within 2.65, 2.35 and 2.5 Å, and to H within 2.45, 2.2 and 2.25, and H to O within 1.3.", "film's_making": "The film is modelled by 8 cubic, periodic and stoichiometric cells of 168 atoms, with no surface and no hydrogen of their own. A learned potential cooled each from a melt, at 10 K/ps from 1,900 to 700 K, in a swollen box that it then released, which left it less dense, with wider voids. r²SCAN relaxed the cells to zero pressure, though a cube keeps a shear stress of about 1 GPa, and aged them: it put a vacancy (neutral, and +2) or a proton at each O, or a hydride beside each metal atom, relaxed, undid that and relaxed again, and kept any form that was over 0.04 eV lower with no O–O or metal–metal bond. A wider search can still find lower ones. A sputtered or ALD film isn't made so, and its structure may differ.", "known_errors": "Against PySCF's r²SCAN with all electrons in 11 small molecules, the gradients at In, Ga and Zn were on average 10 to 12% too small with the usual potentials, and 2 to 4% with semicore ones, which free the next s and p shells. With either they were about 4% too small at O, and 3% too large at H. In four cells of amorphous InGaZnO₄, semicore potentials raised In's by 10%, Ga's by 9% and Zn's by 4%. No value here is corrected for that. In five defects' cells with the usual potentials, a cutoff of 600 eV or four k-points moved an element's in r²SCAN by under 1% on average. No larger cell was tried, and no second code has repeated a film.", "lab_check": "Against seven measured couplings of Zn, Ga and O in crystalline oxides and hydroxides, r²SCAN's median miss was 20%, which misses our bar of 15%, LAK's 20% and HSE06's 18%. r²SCAN's were 20 to 26% too small at three Ga, 43% at the one Zn, and up to 17% too large at three O. With semicore potentials, which we tried afterwards, its median miss was 18%. We found none at In or H, or in a film.", "series": "Quadrupole couplings: oxygen vacancies in amorphous InGaZnO₄ of low density (4.75 g/cm³)", "cell": {"name": "cell 2, site 135", "atoms_with_no_defect": "In24 Ga24 Zn24 O96", "side_Å": 13.91, "film's_density_g/cm³": 4.75}, "charge": "+2", "metals_about_the_vacant_site_in_the_perfect_film": "GaZn2", "atoms_within_4_Å_of_the_defect_or_described_below,_by_their_numbers_in_this_cell,_xyz_in_Å": "the vacant site: 0.00 0.00 0.00; Ga 38: -0.27 0.21 -2.44; Zn 59: -2.33 -0.02 1.56; Zn 55: 2.40 1.42 0.63; O 79: 1.13 2.72 -0.05; In 9: -0.95 2.81 -0.17; O 80: -0.41 2.01 -2.17; O 138: -1.95 1.83 1.44; O 75: -1.92 -0.54 -2.38; O 99: 1.35 -0.21 -2.84; O 88: 2.60 0.11 2.13; O 120: -3.10 -1.28 0.46; O 147: 3.35 0.30 -0.63; Ga 47: -2.92 -1.79 -1.38; O 90: -1.88 -0.30 3.34; Ga 37: 2.97 0.54 -2.43; Ga 32: 1.54 0.22 3.68", "nuclei": [{"nucleus": "¹⁷O of atom 80", "is": "the most changed O within 4 Å", "neighbours_(and_how_many_O_each_metal_has)": "Ga at 1.82 Å (3 O), Ga at 1.89 Å (4 O), In at 2.22 Å (5 O)", "from_the_defect_Å": 2.98, "in_the_perfect_film": "Ga at 1.89 Å (4 O), Ga at 1.90 Å (4 O), In at 2.15 Å (5 O)", "moved_from_there_Å": 0.44, "in_the_perfect_film_in_r²SCAN": {"C_Q_MHz": 4.02, "η": 0.69}, "C_Q_MHz": {"r²SCAN": 5.28, "LAK": 4.96, "HSE06": 5.46}, "η": {"r²SCAN": 0.27, "LAK": 0.29, "HSE06": 0.26}}, {"nucleus": "⁶⁷Zn of atom 59", "is": "the most changed metal within 4 Å", "neighbours": "O at 1.84, 1.86 and 1.89 Å; nearest metal Zn at 2.71 Å", "from_the_defect_Å": 2.8, "in_the_perfect_film": "O at 1.91, 1.92, 2.00 and 2.02 Å; nearest metal Zn at 2.77 Å", "moved_from_there_Å": 0.92, "in_the_perfect_film_in_r²SCAN": {"C_Q_MHz": -21.0, "η": 0.7}, "C_Q_MHz": {"r²SCAN": 57.5, "LAK": 58.1, "HSE06": 58.3}, "η": {"r²SCAN": 0.19, "LAK": 0.19, "HSE06": 0.22}}], "other_atoms_within_4_Å": {"columns": "the atom (and its neighbours), its distance from the defect in Å, C_Q in MHz in the perfect film in r²SCAN, the same here in r²SCAN, LAK and HSE06, and η here in r²SCAN", "rows": ["Ga 38 (3 O, was 4 O) 2.47 20.0 56.6 56.6 59.5 0.49", "Zn 55 (4 O) 2.86 -18.0 26.9 27.5 27.5 0.55", "O 79 (InZn2) 2.95 5.16 5.62 5.31 5.80 0.24", "In 9 (5 O) 2.97 -149 -182 -177 -195 0.74", "O 138 (InZn3) 3.04 -2.26 -2.61 -2.37 -2.82 0.50", "O 75 (Ga2Zn) 3.11 5.53 6.23 5.78 6.42 0.71", "O 99 (Ga2, was Ga3) 3.15 5.19 -6.79 -6.44 -6.93 0.29", "O 88 (InGaZn2) 3.37 2.66 3.11 2.85 3.12 0.42", "O 120 (InGaZn2) 3.38 -1.35 1.95 1.80 2.04 0.70", "O 147 (InGaZn) 3.42 4.38 4.88 4.39 5.13 0.56", "Ga 47 (4 O) 3.69 17.8 -19.3 -19.3 -20.3 0.86", "O 90 (GaZn2) 3.85 4.44 4.46 4.07 4.62 0.85", "Ga 37 (4 O) 3.88 10.8 -9.3 -9.3 -9.8 0.95", "Ga 32 (4 O) 3.99 12.5 12.1 12.2 12.8 0.69"]}, "run_times": ["r²SCAN ground state, with core levels and field gradients, in VASP, 2 runs (167 to 168 atoms): 542 to 631 s each on 16 vCPUs (Intel Xeon).", "LAK ground state, with core levels and field gradients, in VASP (167 atoms): 1,112 s on 16 vCPUs (AMD EPYC).", "HSE06 ground state, with core levels and field gradients, in VASP (167 atoms): 4,082 s on 16 vCPUs (AMD EPYC)."]}